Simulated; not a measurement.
{"formula": "CsBiGeS4", "space_group": "P2_1/c", "property": "a U for most anions' p and metals' d shells, and the gap", "method": {"name": "ACBN0, starting from the crystal as relaxed in r²SCAN+rVV10", "program": "Octopus 16.4; Quantum ESPRESSO 7.5", "run_in": "PBEsol+U by ACBN0", "as_run": ["Octopus calculated a U, less its J, for each shell below, from its own orbitals and occupations by ACBN0, self-consistently in PBEsol, without spin or spin–orbit coupling and with no atom moved."], "by_quantity": ["band gap: PBEsol with ACBN0's U's"], "in_general": "ACBN0 gives most anions' p shells and most metals' filled or filling d shells a U, from their Hartree–Fock energy, self-consistently in PBEsol without spin–orbit coupling. Its orbitals aren't orthogonalised, which can change gaps by 1 eV. A magnet starts from its ground state's order, and its orbitals' states aren't searched. On 67 crystals, four magnetic, our tests missed measured gaps by 0.5 eV on average, and by up to 2.4. Octopus calculates the U's and the bands, and Quantum ESPRESSO checks the gap with the same U's. Our own scripts read the gaps from them."}, "notes": ["Octopus calculated a U, less its J, for each shell below, from its own orbitals and occupations by ACBN0, self-consistently in PBEsol, without spin or spin–orbit coupling and with no atom moved.", "The band edges were sought on the k-mesh, and at the ground state's own edges and nearest valleys."], "values": {"band_gap_by_ACBN0_in_eV": 2.36, "mean_U_of_the_most_electronegative_anion's_p_shell_by_ACBN0_in_eV": 3.7}, "structure": {"cell": {"a": 6.543, "b": 6.847, "c": 18.995, "beta": 111.41}, "sites": [["Cs", "4e", 0.2103, 0.2523, 0.4667], ["Bi", "4e", 0.3166, 0.7054, 0.2766], ["Ge", "4e", 0.1228, 0.2267, 0.6621], ["S", "4e", 0.1471, 0.1689, 0.7806], ["S", "4e", 0.2267, 0.7547, 0.4096], ["S", "4e", 0.3127, 0.5157, 0.1402], ["S", "4e", 0.3007, 0.008, 0.1496]], "relaxed_in": "r²SCAN+rVV10", "starting_structure": "a measured one from the Crystallography Open Database"}, "notes_on_the_results": {"notes": ["Hubbard U: Bi 5d 15.60, Ge 3d 20.74, S1 3p 3.80, S2 3p 3.71, S3 3p 3.77 and S4 3p 3.65 eV. No other shell gets one. A state counts towards a U by its share on that shell, so the U is smaller, often by half, where the shell's band mixes with another.", "Band gap: those U's give 2.36 eV (Quantum ESPRESSO, which checks it, gives 2.38 eV). It is indirect, and the least direct one is 2.46 eV. In plain PBEsol, on the same structure, the gap is 1.75 eV."]}, "run_times": {"this_calculation": ["Octopus, PBEsol ACBN0 self-consistent DFT+U ground state with a second run without U (28 atoms, 2×2×2 k-mesh, 40×40×104 real-space grid): 4.7 h on 32 vCPUs (Intel Xeon)."]}}